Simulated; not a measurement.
{"formula": "C10H10N4", "space_group": "P-1", "property": "effective masses", "method": {"name": "r²SCAN+rVV10 without spin–orbit coupling or phonons, as the bare bands' conductivity masses, averaged over each edge's carriers at 300 K", "program": "The DFT code and BoltzTraP2 26.3.1", "known_error": "We have no test on crystals of molecules or on bands as narrow as its electrons', whose masses depend strongly on the functional, and whose real carriers often hop as small polarons."}, "notes": ["A carrier's mass is the harmonic mean over directions.", "The distance to the next band is the least at one k-point, among the states within 0.1 eV of the edge.", "Coordinates of k are in the reciprocal axes of the conventional cell.", "The remaining notes are on the crystal's structure and ground state.", "In a crystal of molecules, the gap in r²SCAN+rVV10 was typically 35 to 45% narrower than by G₀W₀ in our tests."], "values": {"electron_mass_mₑ": 3.9, "electron_masses_by_direction_mₑ": {"at 24° from [1−10]": 2.6, "at 9° from [110]": 4.3, "at 18° from the normal to the ab plane": 6.2}, "electron_density_of_states_mass_mₑ": 4.7, "effective_density_of_conduction_states_at_300_K_per_cm3": 2.6e+20, "conduction_bottom_at": "zone-boundary point k = (0, 0.5, −0.5)", "distance_to_the_next_conduction_band_eV": 0.26, "hole_mass_mₑ": 2.2, "hole_masses_by_direction_mₑ": {"at 6° from c": 1.2, "at 12° from [1−10]": 2.0, "at 23° from [110]": 37}, "hole_density_of_states_mass_mₑ": 4.2, "effective_density_of_valence_states_at_300_K_per_cm3": 2.1e+20, "valence_top_at": "zone-boundary point k = (0, 0, 0.5)", "distance_to_the_next_valence_band_eV": 0.48}, "structure": {"cell": {"a": 3.783, "b": 5.845, "c": 9.887, "alpha": 102.71, "beta": 90.64, "gamma": 94.36}, "sites": [["C", "2i", -0.0094, 0.4216, 0.3035], ["C", "2i", 0.0574, 0.4563, 0.5603], ["C", "2i", 0.2507, 0.2906, 0.7816], ["C", "2i", 0.3035, 0.1714, 0.6452], ["C", "2i", 0.3586, 0.1965, 0.9028], ["H", "2i", 0.1116, 0.2552, 0.284], ["H", "2i", 0.1507, 0.2125, 0.9793], ["H", "2i", 0.4194, 0.0131, 0.871], ["H", "2i", 0.4286, 0.0061, 0.6241], ["H", "2i", 0.4065, 0.6999, 0.0444], ["N", "2i", 0.1056, 0.4976, 0.8057], ["N", "2i", 0.2112, 0.2533, 0.5361]], "relaxed_in": "r²SCAN+rVV10", "starting_structure": "a measured one from the Crystallography Open Database"}, "ground_state": {"method": "r²SCAN+rVV10", "program": "dft", "energy_above_hull_meV_per_atom": 209, "magnetic_order": "none"}, "notes_on_the_results": {"notes": ["The remaining notes are on the crystal's structure and ground state.", "Its volume ends 8% smaller than in the measured structure from which it began. The calculation leaves out thermal and zero-point expansion."]}, "run_times": {"this_property": ["r²SCAN+rVV10 single point with band energies, 5 runs (24 atoms, 48 k-points): from 5 s (bands at 267 k-points) to 11 s (bands at 300 k-points) on 16 vCPUs (AMD EPYC), summing to 41 s.", "BoltzTraP2, band interpolation and Boltzmann transport (24 atoms, 3 bands, 660 irreducible k-points): 9 s on 4 vCPUs (AMD EPYC).", "Together these used 12 vCPU-minutes."]}}